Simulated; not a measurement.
{"formula": "SrMgCo2F8", "space_group": "P2/m", "property": "Bader charges", "method": {"name": "r²SCAN+U (U = 2.3 eV on Co), with Bader's analysis of the density", "program": "our DFT code", "known_error": "In our tests on over 100 crystals, our DFT code's and VASP's mean charges of an element differed by 0.01 e in the median, and by about 0.3 e at most, in perchlorates, where our DFT code's match a calculation with all the electrons."}, "notes": ["A Bader charge is not an oxidation state: in a salt it's usually smaller, and in an alloy it also counts how the atoms share the space.", "Our own script averages the atoms' charges, and gives any maximum of the density on a bond between two like atoms of a non-metal or metalloid to those atoms.", "The remaining notes are on the crystal's structure and ground state.", "In our tests on five chlorides and bromides, the gap in r²SCAN with a U was up to 1.5 eV too narrow. We have tested no fluoride, whose gap may be several eV too narrow.", "r²SCAN+U can choose the wrong magnetic order, or give one to a crystal that really has none."], "structure": {"cell": {"a": 4.799, "b": 6.686, "c": 4.887, "beta": 92.13}, "sites": [["Sr", "1a", 0, 0, 0], ["Mg", "1b", 0, 0.5, 0], ["Co", "2l", 0.5, 0.2657, 0.5], ["F", "2m", 0.3681, 0, 0.7], ["F", "2n", 0.3136, 0.5, 0.714], ["F", "4o", 0.1864, 0.2878, 0.2207]], "relaxed_in": "r²SCAN+U (U = 2.3 eV on Co)", "starting_structure": "a calculated one from the Alexandria database"}, "values": {"mean_charges_e": {"Sr": 1.72, "Mg": 1.8, "Co": 1.55, "F": -0.83}, "mean_basin_volumes_Å3": {"Sr": 16.2, "Mg": 4.6, "Co": 9.9, "F": 14.5}}, "ground_state": {"method": "r²SCAN+U", "program": "our DFT code", "energy_above_hull_meV_per_atom": 79, "magnetic_order": "antiferromagnetic"}, "run_times": {"this_property": ["Our DFT code, r²SCAN+U single point with Bader charges (24 atoms, 120 k-points, spin-polarised): 33 s on 16 vCPUs (AMD EPYC)."]}}